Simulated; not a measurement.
{"series": "Reduction of M(IV) with 3 × fluoride, at a net charge of 0, to M(III), with a proton for each electron", "what_changes": "the element M", "about": "These values are gathered from the members' own records, and the series may have further members that aren't given here. A pair of members is compared in the methods that have both. The methods disagree on it if two put it in opposite orders, each by more than any stated margin, and it's otherwise too close to tell if one is within that margin. Signs are counted likewise. A percentage is null where the mean size is within the margin. Agreement between methods doesn't show that they're right.", "quantities": [{"quantity": "standard potential against the hydrogen electrode, in V, with 12 outer waters", "methods_and_checks": ["Single points in def2-TZVPD and SMD water, with any CCSD(T) in a local approximation (DLPNO) and near its basis limit, on B3LYP-D4's structures and vibrations of the lowest forms that a learned potential proposed, at 25 °C. Any CCSD(T) has ωB97M-V's outer waters. All methods share their arrangements, which scatter by about 6 kJ/mol a solute, so small differences between members may be chance. Against 76 potentials that were measured, or follow from measured constants, ωB97M-V's values with 12 outer waters were 0.20 V off on average (34% of their mean size), with a mean error of +0.12. The other methods' average misses were: PBE0-D3(BJ) 0.19, r²SCAN-D4 0.31, CCSD(T) 0.08 (on 12). Between like-charged cases that differ only in the ion or the ligand, the 104 changes were off by 35% of their measured mean size, and 96% of the 83 of 0.2 V or more had the right sign. Within one oxidation state, the 46 changes were off by 14% of their measured mean size, and 100% of the 35 of 0.2 V or more had the right sign. The check of ωB97M-V, whose marks were 0.3 V, 50% and 85%, was passed."], "members": [{"member": "Ti", "note": "[TiF₃(OH)(H₂O)₂] + H⁺ + e⁻ ⇌ [TiF₃(H₂O)₃].", "ωB97M-V": 0.27, "PBE0-D3(BJ)": 0.11, "r²SCAN-D4": -0.48}, {"member": "Mo", "note": "[MoF₃(OH)(H₂O)₂] + H⁺ + e⁻ ⇌ [MoF₃(H₂O)₃].", "ωB97M-V": 0.37, "PBE0-D3(BJ)": 0.3, "r²SCAN-D4": 0.03}, {"member": "Ru", "note": "[RuF₃(OH)(H₂O)₂] + H⁺ + e⁻ ⇌ [RuF₃(H₂O)₃].", "ωB97M-V": 1.26, "PBE0-D3(BJ)": 0.86, "r²SCAN-D4": 0.43}], "agreement": {"margin": 0.05, "all methods": {"on_each_member's_sign": {"agree": 1, "disagree": 1, "too_close_to_tell": 1}, "on_each_pair's_order": {"agree": 3, "disagree": 0}}, "PBE0-D3(BJ) against ωB97M-V": {"on_each_member's_sign": {"agree": 3, "disagree": 0}, "on_each_pair's_order": {"agree": 3, "disagree": 0}, "mean_difference": -0.21, "mean_absolute_difference_as_percent_of_the_mean_size": 33.2, "mean_absolute_difference_in_changes_between_members_as_percent_of_their_mean_size": 33.3}, "r²SCAN-D4 against ωB97M-V": {"on_each_member's_sign": {"agree": 1, "disagree": 1, "too_close_to_tell": 1}, "on_each_pair's_order": {"agree": 3, "disagree": 0}, "mean_difference": -0.64, "mean_absolute_difference_as_percent_of_the_mean_size": 101.1, "mean_absolute_difference_in_changes_between_members_as_percent_of_their_mean_size": 49.5}}}, {"quantity": "standard potential against the hydrogen electrode, in V, with no outer waters", "methods_and_checks": ["Single points in def2-TZVPD and SMD water, with any CCSD(T) in a local approximation (DLPNO) and near its basis limit, on B3LYP-D4's structures and vibrations of the lowest forms that a learned potential proposed, at 25 °C. Each species' form was chosen by ωB97M-V, allowing for outer waters, and so needn't be its lowest without them, or in another method. Against 76 potentials that were measured, or follow from measured constants, ωB97M-V's values with no outer waters were 0.47 V off on average (83% of their mean size), with a mean error of +0.43. The other methods' average misses were: PBE0-D3(BJ) 0.36, r²SCAN-D4 0.27, LC-ωPBE-D3(BJ) 0.44, CCSD(T) 0.29 (on 12). Between like-charged cases that differ only in the ion or the ligand, the 104 changes were off by 29% of their measured mean size, and 99% of the 83 of 0.2 V or more had the right sign. Within one oxidation state, the 46 changes were off by 18% of their measured mean size, and 100% of the 35 of 0.2 V or more had the right sign. The check of ωB97M-V, whose marks were 0.3 V, 50% and 85%, was missed."], "members": [{"member": "Ti", "note": "[TiF₃(OH)(H₂O)₂] + H⁺ + e⁻ ⇌ [TiF₃(H₂O)₃].", "ωB97M-V": -0.07, "PBE0-D3(BJ)": -0.24, "r²SCAN-D4": -0.8, "LC-ωPBE-D3(BJ)": 0.01}, {"member": "Mo", "note": "[MoF₃(OH)(H₂O)₂] + H⁺ + e⁻ ⇌ [MoF₃(H₂O)₃].", "ωB97M-V": -0.05, "PBE0-D3(BJ)": -0.14, "r²SCAN-D4": -0.44, "LC-ωPBE-D3(BJ)": 0.01}, {"member": "Ru", "note": "[RuF₃(OH)(H₂O)₂] + H⁺ + e⁻ ⇌ [RuF₃(H₂O)₃].", "ωB97M-V": 0.95, "PBE0-D3(BJ)": 0.61, "r²SCAN-D4": 0.13, "LC-ωPBE-D3(BJ)": 0.83}], "agreement": {"margin": 0.05, "all methods": {"on_each_member's_sign": {"agree": 1, "disagree": 0, "too_close_to_tell": 2}, "on_each_pair's_order": {"agree": 2, "disagree": 0, "too_close_to_tell": 1}}, "PBE0-D3(BJ) against ωB97M-V": {"on_each_member's_sign": {"agree": 2, "disagree": 0, "too_close_to_tell": 1}, "on_each_pair's_order": {"agree": 2, "disagree": 0, "too_close_to_tell": 1}, "mean_difference": -0.2, "mean_absolute_difference_as_percent_of_the_mean_size": 56.1, "mean_absolute_difference_in_changes_between_members_as_percent_of_their_mean_size": 24.5}, "r²SCAN-D4 against ωB97M-V": {"on_each_member's_sign": {"agree": 2, "disagree": 0, "too_close_to_tell": 1}, "on_each_pair's_order": {"agree": 2, "disagree": 0, "too_close_to_tell": 1}, "mean_difference": -0.647, "mean_absolute_difference_as_percent_of_the_mean_size": 181.3, "mean_absolute_difference_in_changes_between_members_as_percent_of_their_mean_size": 42.2}, "LC-ωPBE-D3(BJ) against ωB97M-V": {"on_each_member's_sign": {"agree": 1, "disagree": 0, "too_close_to_tell": 2}, "on_each_pair's_order": {"agree": 2, "disagree": 0, "too_close_to_tell": 1}, "mean_difference": 0.00667, "mean_absolute_difference_as_percent_of_the_mean_size": 24.3, "mean_absolute_difference_in_changes_between_members_as_percent_of_their_mean_size": 19.6}}}]}